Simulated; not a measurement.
{"fragment": "MoOI", "formula": "MoOI", "face": "Mo₅Si₃(110)", "about": "Part of a network of reactions for the thermal atomic layer deposition of Mo5Si3 on itself. The slab was cut from the crystal at rev-vdW-DF2's lattice (a = 9.661, c = 4.905 Å), and is 6.8 Å thick, with its lowest 39% of atoms held and Si outermost. In rev-vdW-DF2 it had the lowest surface energy of 18 endings of 3 low-index faces that aren't polar, each in its smallest cell, at chemical potentials midway between those of the film's equilibria with its two neighbouring solids. In rev-vdW-DF2's tests of this slab with Cl, CO and an adatom, a finer k-mesh than the energies' moved an energy of adsorption by up to 0.01 eV (0.7%), a wider cell (where the site was the same) by 0.010 eV (0.5%), and more held layers by 0.11 eV (5.8%), where the percentages are of those energies' mean size.", "method": "Plane-wave PAW DFT. rev-vdW-DF2 made the structures and vibrations, from starts that learned potentials proposed, and r²SCAN+rVV10, optB88-vdW and RPBE are single points on those structures. optB88-vdW is close kin to rev-vdW-DF2, so their agreement shows little, and RPBE has no dispersion, so it binds large fragments too weakly. A star marks what is adsorbed. Each fragment is alone in its cell on a clean face, where a film that grows is crowded and rough. Energies are electronic, with no zero-point energy unless they say so. The slab is Mo30Si24, with its lowest 21 atoms held, in a cell of 1.01 nm² by 22.5 Å, with a dipole correction. Its k-mesh is 2×2 shifted for structures and 3×3 for energies, which are extrapolated from a Gaussian smearing of 0.2 eV. Each energy had a search for lower electronic states. rev-vdW-DF2's also tested for a magnet, and the other methods have spin only where it found one. Free molecules and solids were relaxed in rev-vdW-DF2 too, in cells and meshes of their own, and each method has one cutoff for them and the slab. Atoms count as bonded within 1.22 times the sum of their covalent radii plus 0.1 Å, and hollows of different stacking aren't told apart. Wavenumbers are with the slab held still, so by the reduced mass the stretch of a bond to one of its atoms is too low, by up to about half where that atom is much the lighter.", "search": "The learned potential PET-MAD relaxed 112 starts, which were made by docking it at random sites. It then tried 64 changes to the lowest. Another learned potential relaxed 144 more starts. DFT relaxed 3 of the proposed structures.", "known_errors": ["Against 9 binding energies of H, O and small molecules on Ru, Rh and Ir, derived from measurements, the mean absolute error was 0.33 eV (29% of the mean size) in rev-vdW-DF2, 0.49 (43%) in r²SCAN+rVV10, 0.33 (29%) in optB88-vdW and 0.29 (25%) in RPBE. In rev-vdW-DF2, all of them were too strong. RPBE's error is mostly that of NH₃ and two alkanes, which it binds too weakly or not at all. In rev-vdW-DF2, 7 differences between them of over 0.2 eV (0.61 on average) were 25% off, and 100% had the right sign. So rev-vdW-DF2 missed our pass mark (0.2 eV and 25%, with differences under 50% off and 85% right in sign). Trends between faces are barely tested. No measured case had a halogen, a precursor or a large ligand, or was on Mo or a compound.", "In all 26 whole reactions that were checked against tabulated enthalpies (of metal halides, carbonyls and RuO₄), all four methods put the way from the gaseous precursor to the film too far uphill, by a mean 1.6 to 1.9 eV a molecule (47% to 57% of the mean size). Their spread doesn't show this error, and how it's shared among the steps is unknown.", "A random 75 early fragments were searched again, about three times as hard and from another seed. In rev-vdW-DF2 that found a state over 0.1 eV lower (3% of a mean formation energy) in 6 of them, by at most 0.8 eV. The larger ones among them had had about 50 to 65 starts on PET-MAD, where later ones have 112."], "first_starts_that_became_something_else_on_PET-MAD": {"MoO* + I*": 3, "MoI* + O*": 1}, "adsorption_energy_eV": {"reaction": "MoOI(g) → MoOI*", "unpaired_electrons_in_the_gas": 3, "rev-vdW-DF2": -5.5, "r²SCAN+rVV10": -5.41, "optB88-vdW": -5.34, "RPBE": -3.93, "range": "1.57 eV, 31% of their mean size (0.16 eV without RPBE)", "signs": "agree"}, "formation_energy_eV": {"reaction": "Mo(solid) + HI(g) + H2O(g) → MoOI* + 1.5 H2(g)", "rev-vdW-DF2": -2.07, "r²SCAN+rVV10": -2.18, "optB88-vdW": -2.18, "RPBE": -1.22, "range": "0.96 eV, 50% of their mean size (0.11 eV without RPBE)", "signs": "agree"}, "desorption": {"about": "Whole, by detailed balance with an ideal gas, assuming that every collision sticks with no barrier, on 15 sites a nm². It may react sooner. The adsorbate's atoms vibrate harmonically on a rigid slab, with imaginary modes and those under 50 cm⁻¹ raised to that, which understates the entropy of what is loosely bound.", "°C": [200, 300, 400], "rev-vdW-DF2_zero_point_change_on_adsorbing_eV": 0.03, "free_energy_of_adsorption_at_10_Pa_eV": {"rev-vdW-DF2": [-3.97, -3.67, -3.36], "r²SCAN+rVV10": [-3.88, -3.57, -3.27], "optB88-vdW": [-3.8, -3.5, -3.19], "RPBE": [-2.39, -2.09, -1.78]}, "log10_rate_constant_per_s": {"rev-vdW-DF2": [-38.6, -28.6, -21.5], "r²SCAN+rVV10": [-37.6, -27.7, -20.8], "optB88-vdW": [-36.8, -27.1, -20.3], "RPBE": [-21.8, -14.7, -9.7], "range": [16.8, 13.9, 11.8], "range_without_RPBE": [1.8, 1.5, 1.2]}}, "in_rev-vdW-DF2": {"bonded": "Mo to 3 Mo and 3 Si; I to 2 Mo; O to 2 Mo", "bonds_to_the_slab_Å": {"Mo1–Si(s)": [2.34, 2.47, 2.54], "Mo1–Mo(s)": [2.84, 2.87, 3.04], "I2–Mo(s)": [2.81, 2.93], "O3–Mo(s)": [2.03, 2.08]}, "own_bonds_Å": {"Mo1–I2": 2.85, "Mo1–O3": 2.14}, "bader_charge_e": -0.95, "bader_charges_e": {"Mo1": 0.43, "I2": -0.33, "O3": -1.05}, "work_function_eV": {"clean": 4.92, "with_it": 4.58}, "d_band_centre_of_the_bonded_atoms_when_clean_eV": -0.34, "largest_move_of_a_slab_atom_Å": 0.34, "wavenumbers_cm-1": "64 79 115 136 185 216 269 346 460", "poses_and_their_eV_above_it_on_the_structures_mesh": [["Mo to 3 Mo and 3 Si; I to 2 Mo; O to 2 Mo", 0.0], ["Mo to 3 Mo and 3 Si; I to 2 Mo", 0.3]], "structure_Å": "Mo1 0.00 0.00 0.64; I2 0.80 -2.56 1.61; O3 -2.12 0.28 0.56; Mo(s) 0.86 0.67 -2.01; Si(s) -0.73 -1.29 -1.17; Mo(s) -1.74 1.60 -0.93; Mo(s) 1.93 -1.82 -0.86; Si(s) 2.42 0.63 0.15; Si(s) 0.66 2.31 0.06; Mo(s) 0.06 -3.82 -0.93; Mo(s) -3.49 -0.40 -0.85"}, "run_times": ["a search for a fragment's poses with the learned potential PET-MAD (57 atoms): 397 s on 16 vCPUs (Intel Xeon).", "relaxations with a learned potential, and not DFT (57 atoms): 13 s on one shared H100.", "rev-vdW-DF2 relaxation of a slab, 4 runs (54 to 57 atoms): 20 to 109 s each on 16 vCPUs (AMD EPYC, Intel Xeon).", "rev-vdW-DF2 single point on a slab, with a search for lower electronic states, 3 runs (54 to 57 atoms): 14 to 373 s each on 16 vCPUs (AMD EPYC, Intel Xeon).", "r²SCAN+rVV10 single point on a slab, with a search for lower electronic states, 2 runs (54 to 57 atoms): 69 to 105 s each on 16 vCPUs (AMD EPYC, Intel Xeon).", "optB88-vdW single point on a slab, with a search for lower electronic states, 2 runs (54 to 57 atoms): 19 to 39 s each on 16 vCPUs (AMD EPYC).", "RPBE single point on a slab, with a search for lower electronic states, 2 runs (54 to 57 atoms): 16 to 22 s each on 16 vCPUs (AMD EPYC).", "rev-vdW-DF2 force constants of an adsorbate by finite differences in the DFT code (57 atoms): 151 s on 16 vCPUs (AMD EPYC)."]}